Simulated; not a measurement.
{"formula": "LaNiCu2Zn", "space_group": "Imm2", "property": "optical response and colour of a metal", "method": {"name": "r²SCAN", "program": "dft", "known_error": "In our tests on 21 metals, its reflectance near 633 nm missed the measured one by 4 percentage points in the median, but by 19 to 28 in copper, TiN and AuAl₂, and in an earlier test by 38 in VN."}, "notes": ["The spectrum is that of independent particles, without local fields or spin–orbit coupling. The free electrons' damping isn't calculated, but taken as 0.1 eV. The transitions between bands are smeared by 0.1 eV, and their lifetimes, which would smooth peaks and dips, are left out.", "A reflectance is a flat surface's at normal incidence, and the colour is that of its mirror reflection in daylight. They and ε are means over polarisations. The film is free-standing and has that mean ε, and the sunlight is AM1.5G. The sphere is far smaller than the wavelength, and a value for a range is a mean over photon energy.", "r²SCAN puts the filled d bands of Cu too high, so any transitions from them begin too low, in a true metal by some tenths of an eV. r²SCAN misplaces the f levels of La, so the transitions from or to them are unreliable.", "The lowest plasmon is taken as the first energy at which ε₁ rises through zero with an ε₂ under 2, or under 5 if that zero is sharp. The strongest peak of energy loss can lie far higher. Over 8 eV ε₁ often grazes zero, so the plasmon can be many eV wide, and another zero could have counted. Its energy hasn't been tested against measurement."], "values": {"unscreened_plasma_energy_of_free_electrons_eV": 5.0, "least_unscreened_plasma_energy_over_polarisations_eV": 3.96, "polarisation_of_plasmon_and_onset": "along b", "lowest_plasmon_eV": 11.78, "interband_onset_eV": null, "reflectance_percent": {"450 nm": 58, "550 nm": 59, "633 nm": 60, "650 nm": 61}, "permittivity_at_633_nm": {"ε1": -6.7, "ε2": 18}, "interband_ε2": {"0.5 eV": 81, "0.75 eV": 69, "1 eV": 41, "1.25 eV": 24, "1.5 eV": 21, "2 eV": 17, "3 eV": 11, "5 eV": 4.5}, "plasmonic_quality_−ε1/ε2_at_633_nm": 0.38, "colour_CIELAB": {"L*": 81, "a*": 0, "b*": 1, "C*": 1}, "sunlight_absorbed_by_an_opaque_piece_percent": 33, "daylight_through_a_10_nm_film_percent": 25, "width_of_hyperbolic_range_eV": 0.0, "absorption_of_a_small_sphere_in_water_um2_per_um3": {"400 to 700 nm": 18, "700 to 1350 nm": 4.7}, "mean_interband_ε2_from_800_to_2500_nm": 45}, "structure": {"cell": {"a": 3.959, "b": 4.006, "c": 10.67}, "sites": [["La", "2a", 0, 0, 0], ["Ni", "2a", 0, 0, 0.3936], ["Cu", "2a", 0, 0, 0.6216], ["Cu", "2b", 0, 0.5, 0.2596], ["Zn", "2b", 0, 0.5, 0.7578]], "relaxed_in": "r²SCAN", "starting_structure": "a calculated one from the Alexandria database"}, "ground_state": {"method": "r²SCAN", "program": "dft", "energy_above_hull_meV_per_atom": 67, "magnetic_order": "none"}, "notes_on_the_results": {"notes": ["The free electrons' plasma energy is 5.00 eV (5.4 along a, 5.5 along b and 4.0 along c). The plasmon is given for light polarised along b, where the crystal conducts best. With the transitions between bands, the lowest plasmon lies at 11.78 eV, where that polarisation's ε₁ rises through zero and ε₂, with the free electrons' part, is 1.0.", "For light polarised along b, the ε₂ of the transitions between bands is already over 1 at 0.3 eV, the lowest energy that is looked at, so no onset is given. A clear window, in which it stays under 1 just above the plasmon, is looked for only where the plasmon lies under 5 eV.", "At 633 nm, depending on the polarisation, it reflects 58% along a, 61% along b and 62% along c, a contrast of 4 points.", "The absorption of a small sphere of it in water has no strong, clear peak between 0.5 and 5 eV, but rises to 108 μm² per μm³ by 5 eV. The sphere's plasmon needs ε₁ near −3.5 and a small ε₂."]}, "run_times": {"this_property": ["r²SCAN single point with independent-particle optics (5 atoms, 768 k-points, 384-point k-mesh for the optics, 85 bands, k·p interpolation between the k-points): 92 s on 4 vCPUs (AMD EPYC)."]}}